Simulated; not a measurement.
{"material": "Ir(001) on TiO₂(101) (anatase structure)", "family": "metal films on oxides and halides", "design": {"metal": "Ir(001)", "substrate": "anatase(101)"}, "interface": "Ir(001) on TiO₂(101) (anatase structure)", "metal_structure": "fcc", "model": "A clean film on a clean face, at 0 K. It is strained to a common cell with at least six of its atoms to a layer, and never to a smaller one or a multiple of that, even where the two lattices match, so it usually meets the face at many different sites. The work of adhesion is the work to part them, or twice the metal's surface energy if that is less. The contact angle follows from it by the Young–Dupré equation.", "method": "r²SCAN+rVV10 with PAW at 450 eV, in the DFT code. The learned potential PET-MAD searched for the face's reconstruction and the film's placing, and DFT relaxed the lowest that it found, with the ceramic's lower half held and the film's outer layers rigid. There is no dipole correction. Each material's crystal and surface energy, and an insulator's band edges, were calculated once beforehand, and aren't among this design's timed runs.", "check_against_measurements": {"summary": "The work of adhesion was compared with published wetting, mostly read at second hand (Harding 1970, Ogino 1973, Li 1992, Gladkikh 2015, and others). Nearly all is of liquid drops, whose works were divided by 0.78, the median ratio of the liquids' measured tensions to the calculated surface energies. On 46 pairs, changes were 0.73 J/m² off, against 0.84 for predicting none, but changes of substrate alone were no better than predicting none, and Fe, Co and Ni on silica came out about 1 J/m² too low. So the least change is supported only for a change of metal. A single contact angle, fitted to all pairs, does better, at 0.60. Pairs that reacted in the laboratory were left out, though some are allowed here, such as Ti on MgO. The angle was not scored, and the height and the barrier are unchecked. Three pairs that were found later, on Y₂O₃ and BaTiO₃, were missed by 0.4 to 0.6 J/m², and leave those figures nearly as they are. Only 16 of the listed crystals were compared, so the rest are unchecked, as are films of Sb, Bi and compounds.", "properties": {"work of adhesion": {"bar": "missed, with an error in a change of 0.73 J/m² where at most 0.45 was allowed, and 73% of signs right where 80% were needed", "least_change_taken_as_resolved": "0.8 J/m²"}}, "failed": {"a work of adhesion's change between two substrates": "an error in a change of 0.68 J/m², against a bar of 0.45 and 0.60 for predicting no change"}}, "known_limit": "The work to part is the strained film's, while the metal's surface energy is the unstrained one. The contact angle, the cap on the work of adhesion and any interface energy therefore mix the two, and may be biased where the strain changes the film's area by over 5%, as it does in this cell. The size of that bias wasn't calculated.", "warnings": ["A barrier below about 1 eV may be no barrier at all, since r²SCAN's Fermi level stops near its own conduction edge, which lies up to 0.8 eV below HSE06's.", "There is no Hubbard U, and no spin unless the metal is a magnet, so electrons that pass to the oxide's cations are poorly described."], "work_of_adhesion_J_per_m2": 1.39, "work_to_part_J_per_m2": 1.39, "work_to_part_before_sides_relax_J_per_m2": 2.63, "work_to_part_by_PET_MAD_J_per_m2": 0.7, "given_back_as_sides_relax_J_per_m2": {"film": 0.13, "ceramic": 1.12}, "contact_angle_degrees": 128, "metal_surface_energy_J_per_m2": 3.55, "ceramic_surface_energy_mean_of_both_faces_J_per_m2": 0.91, "first_layer_above_highest_ceramic_atom_angstrom": 1.55, "first_layer_to_nearest_ceramic_atom": {"Ir–O": {"least_angstrom": 1.94, "mean_angstrom": 2.29, "film_atoms": 10, "film_atoms_near_the_least": 8, "near_means_within_angstrom": 0.35}, "Ir–Ti": {"least_angstrom": 2.54, "mean_angstrom": 2.98, "film_atoms": 10, "film_atoms_near_the_least": 6, "near_means_within_angstrom": 0.35}}, "in_the_top_angstrom_of_a_cell_of_the_bare_face": "2 O and 1 Ti", "area_angstrom2": 77.4, "film_principal_strains": [0.0474, 0.0052], "angle_as_laid_between_film_shortest_in_plane_bond_and_face_shortest_repeat_degrees": 21.2, "k_mesh": [5, 2, 1], "electron_barrier_with_HSE06_edges_eV": 0.44, "ceramic_HSE06_gap_on_its_mesh_eV": 3.67, "barrier_range_over_the_middle_atoms_eV": 0.37, "barrier_definition": "The bulk's HSE06 conduction edge, lined up on the electrostatic potential at the slab's middle atoms, less the slab's r²SCAN+rVV10 Fermi level. The range is the span of those atoms' line-ups. That span is between single sites of a thin, relaxed slab, and isn't the mean's error. In 173 test designs the innermost atoms alone moved the mean by at most about 0.25 eV.", "bulk_HSE06_and_r2SCAN_edges_seconds_on_16_CPUs": 140, "structure_relaxed_by_PET_MAD": {"cell_angstrom": [[-4.156, 3.543, 0.0], [-9.377, -10.629, 0.0], [0.0, 0.0, 27.738]], "elements": ["O", "O", "O", "O", "Ti", "Ti", "Ti", "Ti", "O", "O", "O", "O", "O", "O", "O", "O", "Ti", "Ti", "Ti", "Ti", "O", "O", "O", "O", "O", "O", "O", "O", "Ti", "Ti", "Ti", "Ti", "O", "O", "O", "O", "O", "O", "O", "O", "Ti", "Ti", "Ti", "Ti", "O", "O", "O", "O", "O", "O", "O", "O", "Ti", "Ti", "Ti", "Ti", "O", "O", "O", "O", "O", "O", "O", "O", "Ti", "Ti", "Ti", "Ti", "O", "O", "O", "O", "Ir", "Ir", "Ir", "Ir", "Ir", "Ir", "Ir", "Ir", "Ir", "Ir", "Ir", "Ir", "Ir", "Ir", "Ir", "Ir", "Ir", "Ir", "Ir", "Ir", "Ir", "Ir", "Ir", "Ir", "Ir", "Ir", "Ir", "Ir", "Ir", "Ir", "Ir", "Ir", "Ir", "Ir", "Ir", "Ir", "Ir", "Ir", "Ir", "Ir"], "positions_angstrom": [[-8.068, -5.076, 5.5], [-6.762, -1.533, 5.5], [-9.373, -8.618, 5.5], [-5.457, 2.01, 5.5], [-9.578, -4.518, 6.312], [-4.117, -4.518, 6.312], [-10.883, -8.061, 6.312], [-2.812, -0.976, 6.312], [-10.72, -6.11, 6.119], [-9.415, -2.567, 6.119], [-2.648, 0.976, 6.119], [-3.954, -2.567, 6.119], [-7.262, -7.383, 6.902], [-5.957, -3.84, 6.902], [-12.723, -7.383, 6.902], [-4.652, -0.298, 6.902], [-8.262, -9.027, 6.95], [-6.956, -5.484, 6.95], [-4.346, 1.602, 6.95], [-5.651, -1.941, 6.95], [-8.734, -4.829, 7.853], [-7.429, -1.286, 7.853], [-10.04, -8.372, 7.853], [-1.968, -1.286, 7.853], [-12.087, -5.606, 8.957], [-6.627, -5.606, 8.957], [-4.016, 1.48, 8.957], [-5.321, -2.063, 8.957], [-8.311, -4.986, 9.723], [-7.006, -1.443, 9.723], [-9.616, -8.528, 9.723], [-1.545, -1.443, 9.723], [-9.312, -6.629, 9.87], [-8.007, -3.086, 9.87], [-1.241, 0.457, 9.87], [-6.702, 0.457, 9.87], [-10.077, -4.346, 10.36], [-4.584, -4.337, 10.484], [-11.369, -7.891, 10.478], [-3.296, -0.794, 10.425], [-11.076, -5.977, 10.546], [-5.614, -5.992, 10.481], [-3.001, 1.111, 10.572], [-4.308, -2.422, 10.53], [-8.641, -8.907, 11.305], [-7.293, -5.34, 11.28], [-4.714, 1.733, 11.366], [-5.974, -1.794, 11.317], [-10.762, -6.004, 12.504], [-9.472, -2.761, 12.416], [-2.688, 0.922, 12.587], [-3.91, -2.448, 12.558], [-8.373, -8.945, 13.213], [-6.993, -5.498, 13.175], [-4.265, 1.569, 13.226], [-5.667, -1.964, 13.225], [-8.169, -6.96, 13.221], [-6.724, -3.595, 13.176], [-13.443, -7.138, 13.457], [-5.38, -0.023, 13.468], [-8.525, -4.815, 14.422], [-7.453, -1.316, 13.802], [-10.09, -8.319, 13.934], [-1.961, -1.339, 14.416], [-9.827, -6.418, 14.128], [-8.424, -2.918, 13.942], [-1.547, 0.618, 14.438], [-3.005, -2.977, 14.145], [-11.425, -5.39, 14.762], [-5.92, -5.853, 14.682], [-3.34, 1.181, 15.04], [-4.871, -2.594, 14.917], [-19.462, -12.994, 16.643], [-17.512, -10.854, 16.587], [-15.682, -8.734, 16.488], [-13.856, -6.644, 16.693], [-21.326, -15.195, 16.583], [-21.539, -11.226, 16.508], [-19.64, -9.083, 16.57], [-17.803, -6.985, 16.622], [-15.906, -4.824, 16.609], [-23.386, -13.409, 16.719], [-21.404, -13.249, 18.422], [-19.617, -11.092, 18.433], [-17.634, -8.904, 18.433], [-15.813, -6.828, 18.474], [-13.916, -4.71, 18.45], [-19.309, -14.93, 18.448], [-17.43, -12.812, 18.357], [-15.58, -10.694, 18.408], [-13.749, -8.598, 18.48], [-11.85, -6.497, 18.465], [-19.451, -13.015, 20.321], [-17.576, -10.889, 20.321], [-15.7, -8.764, 20.321], [-13.825, -6.638, 20.321], [-21.326, -15.141, 20.321], [-21.529, -11.244, 20.321], [-19.653, -9.118, 20.321], [-17.778, -6.992, 20.321], [-15.903, -4.866, 20.321], [-23.404, -13.369, 20.321], [-21.427, -13.192, 22.238], [-19.552, -11.066, 22.238], [-17.677, -8.941, 22.238], [-15.801, -6.815, 22.238], [-13.926, -4.689, 22.238], [-19.35, -14.964, 22.238], [-17.474, -12.838, 22.238], [-15.599, -10.712, 22.238], [-13.724, -8.586, 22.238], [-11.848, -6.461, 22.238]]}, "structure_relaxed_by_DFT": {"cell_angstrom": [[-4.156, 3.543, 0.0], [-9.377, -10.629, 0.0], [0.0, 0.0, 27.738]], "elements": ["O", "O", "O", "O", "Ti", "Ti", "Ti", "Ti", "O", "O", "O", "O", "O", "O", "O", "O", "Ti", "Ti", "Ti", "Ti", "O", "O", "O", "O", "O", "O", "O", "O", "Ti", "Ti", "Ti", "Ti", "O", "O", "O", "O", "O", "O", "O", "O", "Ti", "Ti", "Ti", "Ti", "O", "O", "O", "O", "O", "O", "O", "O", "Ti", "Ti", "Ti", "Ti", "O", "O", "O", "O", "O", "O", "O", "O", "Ti", "Ti", "Ti", "Ti", "O", "O", "O", "O", "Ir", "Ir", "Ir", "Ir", "Ir", "Ir", "Ir", "Ir", "Ir", "Ir", "Ir", "Ir", "Ir", "Ir", "Ir", "Ir", "Ir", "Ir", "Ir", "Ir", "Ir", "Ir", "Ir", "Ir", "Ir", "Ir", "Ir", "Ir", "Ir", "Ir", "Ir", "Ir", "Ir", "Ir", "Ir", "Ir", "Ir", "Ir", "Ir", "Ir"], "positions_angstrom": [[-8.068, -5.076, 5.5], [-6.762, -1.533, 5.5], [-9.373, -8.618, 5.5], [-5.457, 2.01, 5.5], [-9.578, -4.518, 6.312], [-4.117, -4.518, 6.312], [-10.883, -8.061, 6.312], [-2.812, -0.976, 6.312], [-10.72, -6.11, 6.119], [-9.415, -2.567, 6.119], [-2.648, 0.976, 6.119], [-3.954, -2.567, 6.119], [-7.262, -7.383, 6.902], [-5.957, -3.84, 6.902], [-12.723, -7.383, 6.902], [-4.652, -0.298, 6.902], [-8.262, -9.027, 6.95], [-6.956, -5.484, 6.95], [-4.346, 1.602, 6.95], [-5.651, -1.941, 6.95], [-8.734, -4.829, 7.853], [-7.429, -1.286, 7.853], [-10.04, -8.372, 7.853], [-1.968, -1.286, 7.853], [-12.087, -5.606, 8.957], [-6.627, -5.606, 8.957], [-4.016, 1.48, 8.957], [-5.321, -2.063, 8.957], [-8.311, -4.986, 9.723], [-7.006, -1.443, 9.723], [-9.616, -8.528, 9.723], [-1.545, -1.443, 9.723], [-9.312, -6.629, 9.87], [-8.007, -3.086, 9.87], [-1.241, 0.457, 9.87], [-6.702, 0.457, 9.87], [-10.077, -4.343, 10.352], [-4.584, -4.339, 10.485], [-11.375, -7.891, 10.468], [-3.3, -0.793, 10.412], [-11.067, -5.981, 10.569], [-5.605, -5.996, 10.501], [-2.992, 1.105, 10.586], [-4.305, -2.423, 10.554], [-8.65, -8.897, 11.295], [-7.304, -5.318, 11.274], [-4.734, 1.732, 11.362], [-5.982, -1.801, 11.315], [-10.775, -6.001, 12.477], [-9.503, -2.759, 12.409], [-2.704, 0.916, 12.544], [-3.918, -2.435, 12.543], [-8.382, -8.928, 13.194], [-7.02, -5.492, 13.158], [-4.279, 1.574, 13.216], [-5.662, -1.98, 13.23], [-8.196, -6.956, 13.206], [-6.729, -3.59, 13.203], [-13.439, -7.141, 13.436], [-5.368, -0.043, 13.483], [-8.562, -4.804, 14.386], [-7.489, -1.298, 13.712], [-10.12, -8.321, 13.881], [-1.973, -1.331, 14.358], [-9.836, -6.417, 14.138], [-8.432, -2.898, 13.956], [-1.531, 0.614, 14.392], [-2.985, -2.999, 14.131], [-11.415, -5.341, 14.71], [-5.95, -5.865, 14.655], [-3.332, 1.196, 15.001], [-4.865, -2.637, 14.909], [-19.431, -12.965, 16.597], [-17.498, -10.849, 16.51], [-15.671, -8.708, 16.445], [-13.864, -6.62, 16.629], [-21.342, -15.19, 16.542], [-21.525, -11.22, 16.474], [-19.653, -9.04, 16.499], [-17.817, -6.991, 16.558], [-15.898, -4.788, 16.552], [-23.39, -13.401, 16.674], [-21.388, -13.226, 18.356], [-19.615, -11.067, 18.364], [-17.628, -8.888, 18.365], [-15.82, -6.805, 18.393], [-13.923, -4.706, 18.385], [-19.31, -14.908, 18.371], [-17.428, -12.795, 18.304], [-15.569, -10.676, 18.351], [-13.747, -8.588, 18.398], [-11.86, -6.48, 18.4], [-19.446, -13.0, 20.251], [-17.57, -10.874, 20.251], [-15.695, -8.748, 20.251], [-13.82, -6.622, 20.251], [-21.321, -15.125, 20.251], [-21.524, -11.228, 20.251], [-19.648, -9.102, 20.251], [-17.773, -6.977, 20.251], [-15.898, -4.851, 20.251], [-23.399, -13.354, 20.251], [-21.422, -13.177, 22.168], [-19.547, -11.051, 22.168], [-17.672, -8.925, 22.168], [-15.796, -6.8, 22.168], [-13.921, -4.674, 22.168], [-19.344, -14.948, 22.168], [-17.469, -12.822, 22.168], [-15.594, -10.697, 22.168], [-13.718, -8.571, 22.168], [-11.843, -6.445, 22.168]]}, "notes_on_the_results": {"warnings": ["The ceramic's top, from which the height is taken, is at its highest O, and 0.21 Å above the bare face's. Of the atoms in its outer 1 Å, 4 of 8 O have risen by 0.12 to 0.24 Å, 3 of 4 Ti have risen by 0.19 to 0.45 Å and 3 of 8 O have sunk by 0.14 to 0.44 Å. The rest have kept their heights within 0.1 Å."]}, "run_times": ["search of a film's placings with PET-MAD (112 atoms): 143 s on 16 vCPUs (AMD EPYC).", "r²SCAN+rVV10 relaxation of a slab, 5 runs (40 to 112 atoms): 48 to 543 s each on 16 vCPUs (AMD EPYC).", "r²SCAN+rVV10 levels of a slab (112 atoms): 61 s on 16 vCPUs (AMD EPYC)."]}